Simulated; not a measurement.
{"material": "amorphous In₅₅Zn₃₅Al₁₀ oxide", "nominal_atomic_percent": {"Al": 4.3, "In": 23.66, "O": 56.99, "Zn": 15.05}, "how_its_cells_were_made": "The learned potential PET-MAD-S 1.6 cooled 6 melts of about 100 atoms (starting temperature 3100 to 3500 K) at 67 to 78 K/ps, with its pressure corrected to DFT's, to 45% of their starting temperature, and then to 300 K in a few ps. VASP, in r²SCAN+rVV10 without spin, then relaxed each glass's atoms and volume at 0 K. Springs kept the hot anions from pairing. So fast a quench leaves more disorder than a real glass has, and the composition may really crystallise or unmix.", "cell": "Number 4 of 6. One cell's values scatter about the glass's.", "atoms_in_the_cell": {"Al": 4, "In": 24, "O": 57, "Zn": 15}, "structure": {"method": "A learned potential's quench, last relaxed in r²SCAN+rVV10 by our DFT code.", "cubic_cell_side_angstrom": 10.889, "positions_angstrom": {"Al": [[10.8, 6.05, 4.85], [9.15, 9.99, 8.92], [6.29, 5.15, 8.59], [6.27, 5.59, 4.43]], "In": [[8.31, 8.8, 0.48], [9.62, 4.81, 8.21], [7.88, 7.61, 6.93], [2.84, 6.25, 2.85], [7.21, 0.38, 4.47], [0.22, 8.43, 2.82], [7.04, 2.88, 6.46], [2.93, 10.36, 2.48], [7.11, 2.8, 2.73], [6.85, 2.79, 10.37], [3.98, 5.23, 6.11], [10.35, 9.71, 6.29], [0.79, 3.15, 2.36], [4.36, 7.92, 8.14], [7.91, 8.34, 3.64], [4.98, 8.8, 5.23], [9.97, 1.83, 7.94], [3.95, 2.52, 2.52], [3.92, 0.14, 10.43], [2.19, 10.43, 7.99], [4.13, 1.31, 5.51], [7.34, 5.73, 1.04], [0.9, 6.98, 7.84], [6.34, 10.63, 8.25]], "O": [[4.13, 6.44, 1.23], [6.13, 8.75, 7.1], [8.8, 3.09, 9.43], [5.68, 1.18, 9.76], [0.49, 1.89, 6.03], [4.53, 5.68, 4.09], [2.77, 1.17, 3.85], [0.01, 5.95, 9.36], [7.77, 5.9, 8.08], [6.23, 5.09, 10.35], [7.37, 5.02, 3.14], [9.69, 6.98, 3.74], [7.5, 9.3, 9.54], [7.73, 0.82, 2.39], [2.59, 4.1, 2.53], [1.33, 8.76, 6.99], [3.35, 3.82, 9.98], [9.74, 10.19, 10.57], [9.22, 9.33, 2.33], [6.09, 4.61, 5.86], [1.95, 9.98, 10.06], [4.34, 9.88, 8.71], [3.22, 1.15, 1.18], [3.6, 3.06, 6.56], [3.74, 7.44, 6.18], [4.79, 5.87, 8.12], [3.5, 8.56, 3.51], [0.65, 9.7, 4.57], [6.13, 3.4, 8.34], [0.49, 2.05, 0.44], [5.42, 2.02, 3.91], [6.93, 7.12, 5.04], [8.53, 9.68, 5.25], [9.46, 8.57, 7.82], [10.65, 4.43, 4.15], [8.03, 2.33, 4.65], [8.1, 3.59, 1.04], [10.59, 1.69, 3.31], [5.48, 3.25, 1.29], [8.34, 0.44, 8.02], [2.85, 1.38, 8.83], [2.64, 7.25, 9.25], [3.43, 10.31, 6.06], [9.06, 3.38, 6.78], [10.58, 4.62, 1.35], [6.08, 0.94, 6.39], [9.03, 6.83, 0.59], [6.85, 7.7, 1.81], [10.87, 10.83, 8.05], [10.26, 6.23, 6.5], [6.12, 9.64, 3.79], [0.93, 10.21, 1.96], [2.11, 5.24, 7.13], [3.97, 9.35, 0.88], [1.32, 7.28, 1.41], [0.5, 3.27, 8.52], [1.41, 6.83, 4.31]], "Zn": [[2.23, 8.5, 5.23], [1.74, 2.63, 9.94], [4.44, 4.74, 0.45], [4.99, 8.12, 1.88], [0.0, 6.28, 0.33], [2.91, 5.35, 9.0], [0.58, 0.01, 0.16], [9.91, 2.83, 5.0], [9.83, 3.24, 0.13], [9.6, 0.36, 2.35], [0.99, 0.76, 4.51], [4.31, 2.63, 8.52], [2.44, 8.26, 0.06], [9.4, 5.22, 2.79], [1.64, 3.25, 6.93]]}}, "density": {"method": "The volume that VASP's r²SCAN+rVV10 gave after the learned potential's quench.", "known_error": "It was 4% from the measured density (root mean square) in 45 oxide glasses and dense films.", "g_per_cm3": 6.12}, "thermal_conductivity": {"method": "Calculated by the harmonic theory of Allen and Feldman, in r²SCAN+rVV10 without spin, by our plane-wave PAW DFT code. That relaxed the cell's atoms again at its volume, to 0.003 eV/Å, and found its force constants by perturbation theory, at 500 eV and Γ. They were interpolated to 4×4×4 wavevectors, with the long-ranged forces of the Born charges. A mode's diffusivity sums its couplings to the others by the heat flux, and we gave that sum's delta function a Gaussian's standard deviation of 1 meV, which is four spacings of the lower half of the modes. The modes have Bose–Einstein statistics, and the structure is frozen at every temperature. Anharmonicity, the long free paths of sound waves, any electrons' heat and a film's interfaces are left out.", "known_error": "It usually reads low, and it failed its check on films. For about 55 bulk oxide glasses at room temperature, it gave a median 0.8 of the measured value, and 0.65 to 1.1 for eight in ten. About a quarter of those were measured as diffusivities, which we multiplied by our own heat capacities. For 19 oxide and nitride films the median was 0.8 too, but that range was 0.5 to 1.6, and it predicted the changes between one laboratory's films no better than assuming none. In–Zn and In–Ga–Zn oxides read 0.45 to 0.75, and no oxide of Hf or Zr could be checked. Other temperatures are nearly unchecked, and the cold values can be much lower still, as Si₃N₄'s was at 100 K.", "at_300_k_w_per_m_k": 0.779, "along_x_y_and_z_at_300_k_w_per_m_k": [0.796, 0.761, 0.781], "by_temperature_w_per_m_k": {"100 K": 0.446, "150 K": 0.581, "200 K": 0.674, "250 K": 0.736, "300 K": 0.779, "400 K": 0.83, "500 K": 0.858, "600 K": 0.874}}, "dielectric_response": {"method": "Perturbation theory in r²SCAN+rVV10 by our DFT code, on a shifted 2×2×2 mesh, with the ions' part from the harmonic modes at Γ. One soft mode can dominate that part in a cell.", "known_error": "These weren't themselves checked against measurements. In 356 oxide cells both constants were a median 2% above those of a method in VASP, whose static constant erred by about 25% against measured oxides. That one was 1.6 to 1.8 times too high for five of nine films with much La or Zr, and only 0.4 to 0.6 of the four highest measured constants, those of Nb₂O₅, SrTa₂O₆, LaLuO₃ and a bismuth borate.", "electronic_dielectric_constant": 4.26, "static_dielectric_constant": 14.6, "mean_born_charges_e": {"Al": 2.71, "In": 3.19, "O": -2.09, "Zn": 2.13}}, "run_times": ["r²SCAN+rVV10 relaxation, perturbation theory with a field and Allen–Feldman sums in our DFT code (100 atoms): 618 s on 16 vCPUs (AMD EPYC)."]}